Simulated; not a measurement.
{"formula": "Li2NpSnBr8", "space_group": "P-1", "property": "band gap", "method": {"name": "HSE06, without phonons or spin–orbit coupling", "program": "dft", "known_error": "We have no test on such magnets, and in our tests on four magnetic dioxides of actinides HSE06 missed the measured gap by 0.3 eV on average."}, "notes": ["The least direct gap is taken within one spin.", "Spin–orbit coupling, which is left out, splits a partly filled f shell, and may change this gap markedly.", "Coordinates of k are in the reciprocal axes of the conventional cell.", "The remaining notes are on the crystal's structure and ground state.", "A partly filled 5f shell has several states in r²SCAN, and a calculation can end in one that is up to 0.1 eV per atom above the lowest, with another gap and another ranking of the magnetic orders.", "The ground state's moments on neptunium are the spins alone, without the orbital moments that spin–orbit coupling brings. The real moments on neptunium, and their order, may be quite different, or they may vanish.", "r²SCAN puts the filled 5f levels of neptunium too high and the empty ones too low, so the real gap may be much wider than r²SCAN's, as it was by 1.5 to 2 eV in our tests of three dioxides.", "r²SCAN+rVV10 can choose the wrong magnetic order, or give one to a crystal that really has none."], "caution": "The crystal's structure or ground state is in some doubt; see the notes after the results.", "structure": {"cell": {"a": 6.749, "b": 6.845, "c": 8.657, "alpha": 72.19, "beta": 89.88, "gamma": 78.15}, "sites": [["Li", "2i", 0.4596, 0.3467, 0.6753], ["Np", "1a", 0, 0, 0], ["Sn", "1b", 0, 0, 0.5], ["Br", "2i", 0.0953, 0.2649, 0.7013], ["Br", "2i", 0.1226, 0.233, 0.1767], ["Br", "2i", 0.3802, 0.7517, 0.0404], ["Br", "2i", 0.4088, 0.739, 0.57]], "relaxed_in": "r²SCAN+rVV10", "starting_structure": "a calculated one from the Alexandria database"}, "values": {"band_gap_eV": 1.78, "gap_type": "indirect, but nearly direct", "valence_top_at": "zone-boundary point k = (0.5, 0, −0.5)", "conduction_bottom_at": "zone-boundary point k = (0.5, 0, 0)", "least_direct_gap_eV": 1.8, "least_direct_gap_at": "zone-boundary point k = (0.5, 0, −0.5)", "band_gap_with_spin_orbit_eV": null}, "ground_state": {"method": "r²SCAN+rVV10", "program": "dft", "energy_above_hull_meV_per_atom": 62, "band_gap_eV": 0.94, "band_gap_with_spin_orbit_eV": 0.92, "magnetic_order": "ferromagnetic", "kind_of_order_is_decided_in_this_method": false}, "notes_on_the_results": {"notes": ["Both edges belong to the majority spin.", "HSE06 with spin–orbit coupling isn't set up here for magnets. The change that the coupling makes in r²SCAN+rVV10 would leave a gap of 1.76 eV, but what it does to this partly filled shell there needn't hold in HSE06.", "The remaining notes are on the crystal's structure and ground state.", "The magnetic order is undecided, since the lowest states are too close to rank with confidence."]}, "run_times": {"this_property": ["HSE06 single point with band energies, 2 runs (12 atoms, 18 k-points, bands at 7 k-points, spin-polarised): 3.2 to 4.5 min each on 16 vCPUs.", "PBEsol+U single point, 2 runs (12 atoms, 12 k-points, spin-polarised): 20 s to 2.1 min each on 4 vCPUs (Intel Xeon).", "PBEsol+U search for the lowest filling of the orbitals (12 atoms, 12 k-points, spin-polarised, light settings): 73 s on 4 vCPUs (Intel Xeon).", "Together these used 2.3 vCPU-hours."]}}